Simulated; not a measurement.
{"formula": "Rb4NaAt5", "space_group": "R-3m", "property": "electric field gradients and quadrupole couplings", "method": {"name": "r²SCAN+rVV10", "program": "dft", "known_error": "In our tests on 74 crystals, 83 quadrupole couplings of various elements lay typically 10% from the measured ones, and within 25% four times in five, though small ones can be far off."}, "notes": ["The gradients are for atoms at rest. Vzz is the tensor's principal value of largest size. A coupling is the size of eQVzz/h, for the isotope's tabulated quadrupole moment Q (Stone, IAEA, INDC(NDS)-0833, 2021). A site's number counts its element's sites in the structure's order.", "Spin–orbit coupling is left out, which can move the gradients at and beside At. In our tests it moved some heavy elements' by next to nothing, and Bi's in Bi₂Se₃ by over half.", "We haven't compared a gradient at At1, At2 and At3 with measurement, so the known error doesn't cover it.", "The remaining notes are on the crystal's structure and ground state.", "Nearly all the compounds of At from which the hull is built are copies of like elements' compounds, so a missing competing phase is likelier than usual.", "Spin–orbit coupling, left out unless a result names it, is strong in At. In our r²SCAN tests it raised four astatides' formation energies by 0.2 eV per At atom, lowered KAtF₄'s by as much, and narrowed the astatides' gaps by up to 0.9 eV.", "The gap in r²SCAN+rVV10 is typically 20 to 30% too narrow, by our tests.", "With spin–orbit coupling a gap in r²SCAN+rVV10 is usually too narrow, so it needn't be nearer the real one than the gap without."], "structure": {"cell": {"a": 5.119, "c": 64.138}, "sites": [["Rb", "6c", 0, 0, 0.2016], ["Rb", "6c", 0, 0, 0.3951], ["Na", "3a", 0, 0, 0], ["At", "3b", 0, 0, 0.5], ["At", "6c", 0, 0, 0.0967], ["At", "6c", 0, 0, 0.3067]], "relaxed_in": "r²SCAN+rVV10", "starting_structure": "a guess, made by putting other elements into another crystal's structure, with its cell estimated from like compounds, by learned potentials and a fit to DFT's volumes"}, "values": {"sites": {"Rb1": {"Vzz_1e21_V_per_m2": -0.82, "asymmetry": 0.0, "isotope": "87Rb", "quadrupole_coupling_size_MHz": 2.64, "highest_NQR_line_MHz": 1.32}, "Rb2": {"Vzz_1e21_V_per_m2": -0.68, "asymmetry": 0.0, "isotope": "87Rb", "quadrupole_coupling_size_MHz": 2.19, "highest_NQR_line_MHz": 1.1}, "Na": {"Vzz_1e21_V_per_m2": 0.24, "asymmetry": 0.0, "Vzz_axis": "along c", "isotope": "23Na", "quadrupole_coupling_size_MHz": 0.598, "highest_NQR_line_MHz": 0.299}, "At1": {"Vzz_1e21_V_per_m2": 4.96, "asymmetry": 0.0}, "At2": {"Vzz_1e21_V_per_m2": 5.05, "asymmetry": 0.0}, "At3": {"Vzz_1e21_V_per_m2": -8.43, "asymmetry": 0.0}}}, "ground_state": {"method": "r²SCAN+rVV10", "program": "dft", "energy_above_hull_meV_per_atom": 12, "magnetic_order": "none"}, "run_times": {"this_property": ["r²SCAN+rVV10 single point with electric field gradients (10 atoms, 100 k-points): 19 s on 4 vCPUs (AMD EPYC)."]}}